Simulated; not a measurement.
{"property": "how strain changes a hop's barrier", "host": "bixbyite Y2O3", "formula": "Y2O3", "defect": "an interstitial Au", "symbol": "Au_i", "method": "Plane-wave PAW DFT, in a supercell of 160 sites with one k-point away from Γ, Gaussian smearing of 0.01 eV and no symmetry, at 0 K and without vibrations, dispersion or spin–orbit coupling. The starts are the lowest form and the highest saddle of the lowest path for long-range travel that a search with elastic bands had found in r²SCAN, without strain and with an older build. r²SCAN relaxed the atoms to 0.005 eV/Å without strain, and to 0.01 at each strain of the series. The saddle, to twice those forces, came from a minimum-mode search that tested its curvature and order once but not its ends, and was mostly followed by relaxations across that mode and our own Newton steps along it. HSE06 and PBEsol each moved the atoms again, without strain. Each method has its own lattice and elastic constants, and its cutoff's middle is 570 eV in r²SCAN, 510 eV in HSE06 and 510 eV in PBEsol. Each relaxed cell was searched for lower electronic states. A strained one starts from the unstrained structure and magnetic order, so another form may come lower under strain. Dipoles come from the stress less the perfect supercell's, averaged over the defect's own symmetry. Charged formation energies have Kumagai and Oba's correction, with r²SCAN's static permittivity and its slope in the strain. Their dipoles take the band edge's own slope, in place of the program's estimated offset. A barrier is a plain difference of energies.", "known_error": "This kind missed its check against measurements. The main methods missed five measured migration volumes, all small, by 93% of their mean size on average. Only one was in a host with a gap, germanium, where r²SCAN has the right sign but over twice the size. No saddle's anisotropy was checked. A migration volume can depend on the supercell's size, mostly in oxides and Ge. In r²SCAN a larger supercell changed 13 of 77 migration volumes by over 10% and 0.5 Å³, with a median of 19% among those. Ten of them were among the 32 in oxides, and two among the five in Ge.", "definitions": "Strain and stress are positive in tension. The conventional cell's a lies along x and its b in the plane of x and y, and tensors are listed as xx, yy, zz, yz, xz and xy. The elastic dipole is minus the formation energy's slope in the strain, with the atoms' chemical potentials fixed. The relaxation volume is that energy's slope in the pressure, where 1 Å³ is 6.24 meV/GPa. It's the crystal's change of volume at a fixed number of sites. An atom's listed neighbours are only its nearest, and may leave out bonds that are over about a tenth longer. A charged defect's values depend on where its electrons go, and have the Fermi level tied to the valence band's top unless they name the conduction band. Where a strain splits either edge, dipoles and slopes take its mean. The barrier is the saddle's energy over the lowest form's, which needn't lie beside it, and leaves out the defect's formation. The migration dipole is the saddle's less the mean over the lowest form's orientations, and a positive migration volume means that pressure raises the barrier. Under biaxial strain the crystal is a film on the named plane with a free face, and under uniaxial stress a bar along the named direction with free sides, both by linear elasticity. Slopes are for the printed orientation under each equivalent plane or direction. The series takes at each sign the one that lowers the energy most, as if the defect could turn, and does so for the form and the saddle separately, so it gives the easiest copy of this hop, which needn't be enough for long-range travel. The barrier's slopes hold only while a strain splits the lowest form's orientations by less than kT.", "notes": ["Another form lay within 0.15 eV of the lowest, and could fall below it under strain.", "This charge needn't be the stable one at a given Fermi level."], "host_crystal": {"space_group": "Ia-3", "a_b_c_Å": {"r²SCAN": [10.609, 10.609, 10.609], "HSE06": [10.587, 10.587, 10.587], "PBEsol": [10.544, 10.544, 10.544]}, "volume_per_atom_Å3": {"r²SCAN": 14.93, "HSE06": 14.83, "PBEsol": 14.65}, "bulk_modulus_GPa": {"r²SCAN": 149, "HSE06": 149, "PBEsol": 149}, "elastic_constants_in_r²SCAN_GPa": {"C11": 223, "C12": 112, "C44": 75}, "band_gap_eV": {"r²SCAN": 4.67, "HSE06": 5.69, "PBEsol": 4.12}, "gap_under_pressure_meV_per_GPa": {"r²SCAN": 27.2, "HSE06": 28.9, "PBEsol": 25.6}}, "lowest_form": {"charge": -1, "net_spin_μB": 0, "structure_in_r²SCAN": {"point_group_within_0.1_Å": "1", "in_words": "One Au lies between the sites, with 2 O at 2.38 Å, 2 Y at 2.60 Å and 2 Y at 2.89 to 2.99 Å. One O lies between the sites, with 4 Y at 2.14 to 2.33 Å. A site of O, which in the perfect crystal has 4 neighbours at a mean 2.28 Å, is empty, with 3 Y at 2.30 to 2.45 Å and 1 Y at 2.66 Å from its middle. The host's other largest moves are Y by 0.49 Å, Y by 0.48 Å, O by 0.40 Å and O by 0.30 Å.", "nearest_atoms_Å": ["O -1.74 -0.77 0.13", "Au 1.23 1.07 -0.35", "Y -1.09 0.55 -1.42", "Y -0.48 -1.90 1.55", "Y -3.17 -2.20 -0.93", "Y -3.13 0.56 1.44", "O 1.14 2.29 -2.39", "O 3.24 2.25 0.10", "Y 2.04 -1.59 -1.11", "Y 2.27 0.63 1.99", "O -2.50 -0.75 -2.50", "Y 2.07 3.85 -1.07"]}, "Bader_charges_and_volumes_in_r²SCAN": "Au -0.72 e and 25.9 Å³; O -1.43 e and 13.6 Å³; the perfect host's O -1.47 e and 16.2 Å³; the perfect host's Y +2.21 e and 12.9 Å³", "elastic_dipole_eV": {"r²SCAN": [21.3, 22.2, 22.7, -2.9, 5.4, 5.9], "HSE06": [22.1, 23.1, 23.3, -3.0, 4.9, 6.2], "PBEsol": [20.2, 21.4, 21.7, -2.7, 5.3, 5.6]}, "relaxation_volume_Å3": {"r²SCAN": 23.7, "HSE06": 24.5, "PBEsol": 22.7}, "relaxation_volume_with_the_Fermi_level_at_the_conduction_band_Å3": {"r²SCAN": 19.4, "HSE06": 19.9, "PBEsol": 18.6}}, "saddle": {"charge": -1, "net_spin_μB": 0, "structure_in_r²SCAN": {"point_group_within_0.1_Å": "1", "in_words": "One Au has 1 O at 2.38 Å, 3 Y at 2.59 to 2.74 Å, 1 O at 2.60 Å and 4 Y at 3.30 to 3.39 Å, and lies 0.98 Å from a site of O, which in the perfect crystal has 4 neighbours at a mean 2.28 Å. One O lies between the sites, with 2 Y at 2.11 to 2.22 Å, 1 Au at 2.38 Å and 2 Y at 2.76 to 2.79 Å. One O lies between the sites, with 3 Y at 2.15 to 2.36 Å. A site of O, which in the perfect crystal has 4 neighbours at a mean 2.28 Å, is empty, with 4 Y at 2.19 to 2.48 Å from its middle. The host's other largest moves are Y by 0.48 Å, O by 0.39 Å, Y by 0.34 Å and O by 0.34 Å.", "nearest_atoms_Å": ["Au 0.58 -1.18 0.93", "O -0.29 1.04 0.87", "O -0.47 -0.39 -1.31", "Y 1.54 2.06 0.69", "Y 1.52 -0.42 -2.14", "Y -1.09 1.86 -1.68", "Y -1.87 -0.47 0.47", "O -2.60 1.09 2.04", "Y 1.79 -3.54 0.59", "Y 1.75 -0.91 3.39", "Y -1.06 1.96 3.36", "O -3.02 0.73 -0.95", "Y -1.11 -3.28 2.86", "Y 3.86 -0.65 0.56"]}, "Bader_charges_and_volumes_in_r²SCAN": "Au -0.76 e and 26.5 Å³; O -1.34 e and 13.5 Å³; O -1.38 e and 13.7 Å³", "elastic_dipole_eV": {"r²SCAN": [25.3, 16.8, 16.4, 2.5, 0.8, -4.3], "HSE06": [25.8, 17.2, 17.0, 2.5, 1.0, -4.4], "PBEsol": [24.4, 16.1, 15.5, 2.4, 0.5, -4.0]}, "relaxation_volume_Å3": {"r²SCAN": 21.0, "HSE06": 21.5, "PBEsol": 20.1}, "relaxation_volume_with_the_Fermi_level_at_the_conduction_band_Å3": {"r²SCAN": 16.7, "HSE06": 16.9, "PBEsol": 16.0}}, "hop": {"largest_moves_between_its_ends": "O by (0.0, 0.3, -2.5) Å, O by (0.0, -2.4, -0.1) Å and Au by (0.0, 0.8, 0.9) Å", "barrier_eV": {"r²SCAN": 1.59, "HSE06": 1.65, "PBEsol": 1.53}, "migration_dipole_eV": {"r²SCAN": [3.2, -5.2, -5.7, 2.5, 0.8, -4.3], "HSE06": [3.0, -5.6, -5.9, 2.5, 1.0, -4.4], "PBEsol": [3.3, -5.0, -5.6, 2.4, 0.5, -4.0]}, "migration_volume_Å3": {"r²SCAN": -2.7, "HSE06": -3.1, "PBEsol": -2.6}, "slopes_of_the_barrier": {"meV_per_%_of_biaxial_strain": {"(0 0 1)": {"r²SCAN": -37, "HSE06": -31, "PBEsol": -40}, "(0 1 0)": {"r²SCAN": -28, "HSE06": -26, "PBEsol": -27}, "(1 0 0)": {"r²SCAN": 142, "HSE06": 144, "PBEsol": 139}}, "meV_per_%_of_strain_under_uniaxial_stress": {"[1 1 0]": {"r²SCAN": 37, "HSE06": 40, "PBEsol": 32}, "[1 -1 0]": {"r²SCAN": -67, "HSE06": -65, "PBEsol": -64}, "[1 0 -1]": {"r²SCAN": -2, "HSE06": 2, "PBEsol": -5}, "[1 0 1]": {"r²SCAN": -21, "HSE06": -23, "PBEsol": -17}, "[0 1 -1]": {"r²SCAN": 87, "HSE06": 88, "PBEsol": 85}, "[0 1 1]": {"r²SCAN": 27, "HSE06": 27, "PBEsol": 27}}}, "classical_rates_with_an_assumed_prefactor_of_1e13_per_s": {"at_400_°C": {"log10_of_hops_per_s": {"r²SCAN": 1.1, "HSE06": 0.6, "PBEsol": 1.6}, "factor_at_1_GPa_of_pressure": {"r²SCAN": 1.3, "HSE06": 1.4, "PBEsol": 1.3}, "range_of_the_methods_in_decades": 0.9}}}, "agreement_of_the_methods": "Each of the defect's volumes and slopes has 3 methods. Of the 13 that aren't close to zero, they agree on every sign, and their range is a median 6% of the largest size.", "series_in_r²SCAN": {"hydrostatic_pressure": {"volume_change_%": [-1.5, 0.0, 1.5], "pressure_GPa": [2.31, 0.0, -2.16], "lowest_form": {"mean_distance_from_Au_to_its_2_nearest_O_Å": [2.376, 2.381, 2.389]}, "saddle": {"mean_distance_from_Au_to_its_2_nearest_O_Å": [2.476, 2.491, 2.506]}, "barrier_eV": [1.549, 1.585, 1.625]}, "biaxial_strain_on_(0 0 1)_unless_another_is_named": {"strain_%": [-2.0, -1.0, 0.0, 1.0, 2.0], "stress_GPa": [-4.7, -2.29, 0.0, 2.16, 4.2], "volume_change_per_unit_strain": 0.99, "lowest_form": {"plane": ["(0 0 1)", "(0 0 1)", null, "(1 0 0)", "(1 0 0)"], "mean_distance_from_Au_to_its_2_nearest_O_Å": [2.399, 2.386, 2.381, 2.38, 2.382]}, "saddle": {"plane": ["(1 0 0)", "(1 0 0)", null, "(0 0 1)", "(0 0 1)"], "mean_distance_from_Au_to_its_2_nearest_O_Å": [2.44, 2.463, 2.491, 2.494, 2.5]}, "barrier_eV": [1.283, 1.444, 1.585, 1.559, 1.524]}, "uniaxial_stress_along_[1 1 0]_unless_another_is_named": {"strain_%": [-1.0, 0.0, 1.0], "stress_GPa": [-1.81, 0.0, 1.76], "volume_change_per_unit_strain": 0.4, "lowest_form": {"direction": ["[1 -1 0]", null, "[1 1 0]"], "mean_distance_from_Au_to_its_2_nearest_O_Å": [2.378, 2.381, 2.379]}, "saddle": {"direction": ["[0 1 -1]", null, "[1 -1 0]"], "mean_distance_from_Au_to_its_2_nearest_O_Å": [2.473, 2.491, 2.497]}, "barrier_eV": [1.576, 1.585, 1.59]}}, "run_times": ["r²SCAN relaxation and search for lower states of the perfect supercell, in the DFT code (160 atoms): 117 s on 16 vCPUs (AMD EPYC).", "r²SCAN relaxation and search for lower states, in the DFT code (161 atoms): 282 s on 16 vCPUs (Intel Xeon 6975P-C).", "r²SCAN relaxations and searches for lower states under strain of the perfect supercell, in the DFT code, 6 runs (160 atoms): 215 to 550 s each on 16 vCPUs (AMD EPYC).", "r²SCAN relaxations and searches for lower states under strain, in the DFT code (161 atoms): 2,357 s on 16 vCPUs (AMD EPYC 9755).", "r²SCAN saddle search and search for lower states, in the DFT code (161 atoms): 806 s on 16 vCPUs (Intel Xeon 6975P-C).", "r²SCAN saddle searches and searches for lower states under strain, in the DFT code (161 atoms): 1,943 s on 16 vCPUs (Intel Xeon 6975P-C).", "HSE06 relaxation and search for lower states of the perfect supercell, in the DFT code (160 atoms): 39 s on one H200.", "HSE06 relaxation and search for lower states, in the DFT code (161 atoms): 41 s on one H100.", "HSE06 saddle search and search for lower states, in the DFT code (161 atoms): 41 s on one H100.", "PBEsol relaxation and search for lower states of the perfect supercell, in the DFT code (160 atoms): 136 s on 8 vCPUs (AMD EPYC).", "PBEsol relaxation and search for lower states, in the DFT code (161 atoms): 208 s on 8 vCPUs (AMD EPYC 9755).", "PBEsol saddle search and search for lower states, in the DFT code (161 atoms): 262 s on 8 vCPUs (AMD EPYC 9755)."]}